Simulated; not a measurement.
{"formula": "C8H8F6N2O4S2", "space_group": "Cc", "property": "orbital make-up of the electronic states", "method": {"name": "r²SCAN+rVV10, with Löwdin's projections of the states", "program": "our DFT code", "known_error": "In our tests on 61 crystals, our DFT code and VASP agreed within 0.05 eV on a centre and 1 point on a share nine times in ten, but another choice of orbitals often changes a share by 10 to 60% of itself, and typically moves a centre by 0.1 eV, or by 0.3 for an early metal's d and 0.7 for a metal's p."}, "notes": ["Our DFT code projects the states on free atoms' orbitals, made orthogonal by Löwdin's method, and our own script averages over energy, so counts and shares are approximate.", "A shell's centre is the mean energy of the middle 80% of its filled states, over all its element's atoms, and its marks are the means around their 10% and 90% points. Its count includes its share of the bonds, so a formally empty shell has one too.", "Energies are from the valence-band top, and states are counted down to −12 eV. A shell may have gaps between its marks, so its centre is a mean and needn't be a level. Weight in a distant band can pull a mark far out, and the centre too.", "The shares of the highest filled and the lowest empty state are means over any states that are degenerate with them. Those within 0.3 eV can differ, since a flatter band nearby can outweigh that state.", "The rest of the states lies in shells that aren't named, such as most elements' outer s, or in no orbital, as between the atoms.", "The remaining notes are on the crystal's structure and ground state.", "In a crystal of molecules, the gap in r²SCAN+rVV10 was typically 35 to 45% narrower than by G₀W₀ in our tests."], "caution": "Some of these results are doubtful; see the notes after them.", "values": {"filled_shells": {"C 2p": {"electrons_per_atom": 2.5, "centre_eV": -5.31, "lower_mark_eV": -9.7, "upper_mark_eV": -0.4}, "H 1s": {"electrons_per_atom": 0.6, "centre_eV": -5.63, "lower_mark_eV": -9.4, "upper_mark_eV": -3.2}, "O 2p": {"electrons_per_atom": 4.8, "centre_eV": -3.16, "lower_mark_eV": -6.6, "upper_mark_eV": -1.4}, "N 2p": {"electrons_per_atom": 3.0, "centre_eV": -5.57, "lower_mark_eV": -10.1, "upper_mark_eV": -1.4}, "S 3p": {"electrons_per_atom": 1.7, "centre_eV": -6.83, "lower_mark_eV": -10.2, "upper_mark_eV": -4.2}, "F 2p": {"electrons_per_atom": 5.1, "centre_eV": -6.03, "lower_mark_eV": -9.5, "upper_mark_eV": -4.2}}, "shares_within_0.3_eV_of_the_valence_band_top_percent": {"C 2p": 76, "O 2p": 8, "N 2p": 4, "F 2p": 2, "H 1s": 2, "S 3p": 1, "the rest": 6}, "shares_within_0.3_eV_of_the_conduction_band_bottom_percent": {"C 2p": 54, "N 2p": 32, "H 1s": 4, "S 3p": 1, "the rest": 8}, "shares_of_the_highest_filled_state_percent": {"C 2p": 73, "O 2p": 9, "N 2p": 4, "F 2p": 3, "H 1s": 2, "S 3p": 2, "the rest": 7}, "shares_of_the_lowest_empty_state_percent": {"C 2p": 54, "N 2p": 33, "H 1s": 4, "S 3p": 1, "the rest": 7}}, "structure": {"cell": {"a": 14.478, "b": 10.241, "c": 9.815, "beta": 117.72}, "sites": [["C", "4a", 0, 0.0064, 0], ["C", "4a", 0.0626, 0.1532, 0.1848], ["C", "4a", 0.0887, 0.1957, 0.6416], ["C", "4a", 0.1058, 0.036, 0.2468], ["C", "4a", 0.2007, 0.2285, 0.7437], ["C", "4a", 0.2048, 0.4533, 0.917], ["C", "4a", 0.3591, 0.0678, 0.7289], ["C", "4a", 0.4349, 0.2688, 0.4195], ["H", "4a", 0.0395, 0.2421, 0.6841], ["H", "4a", 0.0629, 0.2297, 0.5243], ["H", "4a", 0.0744, 0.2486, 0.2358], ["H", "4a", 0.1623, 0.0099, 0.3617], ["H", "4a", 0.3681, 0.2415, 0.436], ["H", "4a", 0.4079, 0.3078, 0.3041], ["H", "4a", 0.4552, 0.4596, 0.8902], ["H", "4a", 0.4844, 0.1843, 0.4348], ["O", "4a", 0.1652, 0.2208, 0.9748], ["O", "4a", 0.2277, 0.2121, 0.5068], ["O", "4a", 0.3475, 0.2718, 0.0229], ["O", "4a", 0.3694, 0.3191, 0.7382], ["N", "4a", 0.0659, 0.0539, 0.6294], ["N", "4a", 0.4966, 0.3678, 0.5314], ["S", "4a", 0.2363, 0.2764, 0.9253], ["S", "4a", 0.2859, 0.2251, 0.6721], ["F", "4a", 0.1076, 0.4759, 0.8057], ["F", "4a", 0.2103, 0.4897, 0.0511], ["F", "4a", 0.2703, 0.4743, 0.3886], ["F", "4a", 0.2947, 0.0329, 0.2021], ["F", "4a", 0.4294, 0.0674, 0.8774], ["F", "4a", 0.409, 0.0523, 0.6443]], "relaxed_in": "r²SCAN+rVV10", "starting_structure": "a measured one from the Crystallography Open Database"}, "ground_state": {"method": "r²SCAN+rVV10", "program": "our DFT code", "energy_above_hull_meV_per_atom": 326, "magnetic_order": "none"}, "notes_on_the_results": {"notes": ["What a shell has below the lowest energy that is counted, as in the 2s bands of N, O and F, is left out, so its count can be short. That limit may run through a band here, so the marks and centres of N 2p and S 3p may depend on it.", "The remaining notes are on the crystal's structure and ground state.", "Its volume ends 5% smaller than in the measured structure from which it began. The calculation leaves out thermal and zero-point expansion."]}, "run_times": {"this_property": ["Our DFT code, r²SCAN+rVV10 single point with density of states (60 atoms, 3×3×3 k-mesh, 7×7×7 k-mesh for the density of states): 5.7 min on 16 vCPUs (Intel Xeon)."]}}